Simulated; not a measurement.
{"material": "amorphous Si₇₂Ti₁₆Al₁₂ oxide", "nominal_atomic_percent": {"Al": 4.08, "O": 65.99, "Si": 24.49, "Ti": 5.44}, "how_its_cells_were_made": "The learned potential PET-MAD-S 1.6 cooled 6 melts of about 100 atoms (starting temperature 3900 to 4500 K) at 86 to 98 K/ps, with its pressure corrected to DFT's, to 45% of their starting temperature, and then to 300 K in a few ps. VASP, in r²SCAN+rVV10 without spin, then relaxed each glass's atoms and volume at 0 K. Springs kept the hot anions from pairing. So fast a quench leaves more disorder than a real glass has, and the composition may really crystallise or unmix.", "cell": "Number 5 of 6. One cell's values scatter about the glass's.", "atoms_in_the_cell": {"Al": 4, "O": 66, "Si": 25, "Ti": 5}, "structure": {"method": "A learned potential's quench, last relaxed in r²SCAN+rVV10 by our DFT code.", "cubic_cell_side_angstrom": 11.251, "positions_angstrom": {"Al": [[4.56, 3.73, 11.15], [10.61, 4.63, 8.52], [0.32, 10.24, 1.04], [8.53, 11.09, 5.65]], "O": [[4.49, 4.24, 3.3], [2.16, 5.6, 3.65], [0.04, 6.06, 9.21], [6.19, 6.39, 9.62], [10.83, 11.09, 11.0], [11.12, 10.47, 7.8], [5.38, 2.49, 7.06], [6.07, 8.39, 4.73], [5.42, 3.26, 9.71], [1.19, 1.6, 9.92], [7.11, 0.65, 6.23], [8.92, 8.67, 3.38], [3.25, 2.43, 8.51], [10.34, 7.98, 7.17], [1.2, 8.37, 8.61], [2.2, 6.17, 7.63], [4.5, 6.88, 3.32], [3.2, 7.92, 1.17], [3.44, 8.93, 4.67], [7.96, 6.94, 7.64], [10.21, 0.27, 5.64], [5.04, 9.44, 2.6], [6.04, 7.61, 0.72], [4.87, 9.74, 10.65], [9.64, 4.67, 0.82], [6.11, 2.11, 3.64], [2.98, 3.09, 11.11], [1.17, 1.36, 6.69], [5.55, 2.75, 1.2], [10.06, 8.89, 9.67], [6.22, 0.72, 10.77], [3.6, 0.66, 10.39], [9.55, 3.79, 9.57], [9.89, 5.25, 7.04], [8.85, 2.49, 3.57], [3.52, 1.92, 2.6], [1.41, 0.63, 1.2], [8.61, 9.66, 0.66], [2.23, 6.81, 10.35], [9.09, 7.17, 0.18], [7.99, 2.71, 0.01], [1.05, 6.27, 1.43], [8.19, 9.5, 6.27], [11.01, 6.94, 3.71], [8.79, 6.95, 5.29], [0.85, 8.71, 0.6], [11.14, 4.45, 3.03], [3.91, 5.72, 5.53], [2.33, 3.82, 6.21], [8.05, 0.02, 3.91], [0.57, 3.52, 8.08], [5.28, 11.22, 8.42], [7.22, 5.36, 0.63], [7.55, 8.6, 9.73], [4.3, 4.73, 7.85], [4.04, 0.07, 5.63], [10.54, 10.54, 2.43], [5.95, 8.25, 7.59], [0.91, 1.92, 3.37], [8.67, 6.21, 2.68], [7.47, 0.95, 1.78], [2.46, 10.99, 3.43], [1.46, 10.3, 5.72], [4.65, 5.37, 0.3], [10.61, 2.4, 0.44], [11.08, 3.23, 5.53]], "Si": [[0.34, 11.24, 6.45], [1.79, 7.41, 0.54], [3.12, 5.12, 6.82], [5.98, 6.17, 11.24], [9.45, 3.4, 11.09], [5.0, 11.21, 10.0], [4.88, 2.76, 2.79], [10.97, 8.95, 8.34], [7.61, 1.5, 3.33], [6.83, 1.78, 0.53], [6.85, 7.55, 8.74], [9.4, 7.17, 3.75], [4.72, 8.41, 3.83], [1.0, 2.97, 6.67], [3.75, 5.58, 3.93], [4.66, 3.23, 8.3], [8.86, 8.6, 10.69], [2.87, 10.43, 4.93], [9.41, 6.72, 6.85], [0.73, 5.83, 2.95], [1.43, 6.79, 8.93], [2.1, 1.11, 2.67], [2.75, 1.98, 9.98], [8.66, 5.9, 1.09], [0.31, 1.22, 11.19]], "Ti": [[4.73, 8.79, 0.93], [8.85, 10.17, 2.4], [10.71, 2.92, 3.84], [5.42, 0.71, 6.75], [7.11, 8.17, 6.14]]}}, "density": {"method": "The volume that VASP's r²SCAN+rVV10 gave after the learned potential's quench.", "known_error": "It was 4% from the measured density (root mean square) in 45 oxide glasses and dense films.", "g_per_cm3": 2.45}, "thermal_conductivity": {"method": "Calculated by the harmonic theory of Allen and Feldman, in r²SCAN+rVV10 without spin, by our plane-wave PAW DFT code. That relaxed the cell's atoms again at its volume, to 0.003 eV/Å, and found its force constants by perturbation theory, at 500 eV and Γ. They were interpolated to 4×4×4 wavevectors, with the long-ranged forces of the Born charges. A mode's diffusivity sums its couplings to the others by the heat flux, and we gave that sum's delta function a Gaussian's standard deviation of 1.4 meV, which is four spacings of the lower half of the modes. The modes have Bose–Einstein statistics, and the structure is frozen at every temperature. Anharmonicity, the long free paths of sound waves, any electrons' heat and a film's interfaces are left out.", "known_error": "It usually reads low, and it failed its check on films. For about 55 bulk oxide glasses at room temperature, it gave a median 0.8 of the measured value, and 0.65 to 1.1 for eight in ten. About a quarter of those were measured as diffusivities, which we multiplied by our own heat capacities. For 19 oxide and nitride films the median was 0.8 too, but that range was 0.5 to 1.6, and it predicted the changes between one laboratory's films no better than assuming none. In–Zn and In–Ga–Zn oxides read 0.45 to 0.75, and no oxide of Hf or Zr could be checked. Other temperatures are nearly unchecked, and the cold values can be much lower still, as Si₃N₄'s was at 100 K.", "at_300_k_w_per_m_k": 0.905, "along_x_y_and_z_at_300_k_w_per_m_k": [0.866, 0.877, 0.973], "by_temperature_w_per_m_k": {"100 K": 0.463, "150 K": 0.636, "200 K": 0.754, "250 K": 0.84, "300 K": 0.905, "400 K": 0.996, "500 K": 1.05, "600 K": 1.09}}, "dielectric_response": {"method": "Perturbation theory in r²SCAN+rVV10 by our DFT code, on a shifted 2×2×2 mesh, with the ions' part from the harmonic modes at Γ. One soft mode can dominate that part in a cell.", "known_error": "These weren't themselves checked against measurements. In 356 oxide cells both constants were a median 2% above those of a method in VASP, whose static constant erred by about 25% against measured oxides. That one was 1.6 to 1.8 times too high for five of nine films with much La or Zr, and only 0.4 to 0.6 of the four highest measured constants, those of Nb₂O₅, SrTa₂O₆, LaLuO₃ and a bismuth borate.", "electronic_dielectric_constant": 2.47, "static_dielectric_constant": 4.85, "mean_born_charges_e": {"Al": 2.71, "O": -1.72, "Si": 3.38, "Ti": 3.66}}, "run_times": ["r²SCAN+rVV10 relaxation, perturbation theory with a field and Allen–Feldman sums in our DFT code (100 atoms): 454 s on 16 vCPUs (AMD EPYC)."]}